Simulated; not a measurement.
{"formula": "TlDySe2", "space_group": "R-3m", "property": "point defect", "of": {"defect": "interstitial Dy"}, "method": {"name": "HSE06 supercell at one k-point, with the atoms held where r²SCAN+rVV10 left them after a search in PBEsol, and corrected for its size, with the 4f electrons of Dy held in the core, as many as Dy³⁺ has", "program": "VASP 6.6.1, with our DFT code for the band gap and the permittivities, our DFT code for the step to the valence-band top, and pydefect 0.10.1 for the correction", "known_error": "This sort of defect wasn't checked systematically, but donors' levels deeper than 0.1 eV were 0.3 eV from measured ones on average, and anion vacancies' 0.5 eV; any level at which the 4f shell of Dy gains or loses an electron is missing, and so is any charge that needs one. Any check of this hybrid's levels against measurement, here or in the notes, used r²SCAN's step from the supercell's highest filled level to the valence-band top. None was repeated with the hybrid's own step, which is used here. That step is calculated in our DFT code, and is taken to be the same in VASP."}, "notes": ["Charges from +3 to −1 were calculated, in a supercell of 48 atoms whose images lie 11.5 Å apart. There, at one mean-value k-point, away from Γ, VASP relaxed 15 defect structures with PBEsol, and then, with r²SCAN+rVV10, the best at each charge that the defect held. A relaxation stops, often at its first step in the second functional, once it is predicted to gain under 4 meV more in the first or 8 meV in the second, and that gain is counted. One that runs out of steps may have up to 50 meV left. The size correction (after Kumagai and Oba) uses a static permittivity of 19 to 25 by axis.", "Each charge's spin was chosen at a k-point that splits degenerate levels, and in PBEsol unless another came close there, so a higher one may be the true one. Only its likeliest places were calculated, so a lower one may have been missed. Only the nearest neighbours are listed, so longer bonds may be left out.", "The remaining notes are on the crystal's structure and ground state.", "Dy is calculated as trivalent, with its 4f electrons held in the core, so their moment and levels are left out. Its PAW file is pslibrary's, regenerated with an added f projector that was set by agreement with VASP.", "The gap in r²SCAN+rVV10 is typically 20 to 30% too narrow, by our tests.", "The ground state's values with spin–orbit coupling are our DFT code's without it, plus the changes that VASP finds in r²SCAN, since our DFT code can't add it with our PAW files that hold 4f electrons in the core."], "caution": "Some of these results are doubtful; see the notes after them.", "structure": {"cell": {"a": 4.127, "c": 23.085}, "sites": [["Tl", "3a", 0, 0, 0], ["Dy", "3b", 0, 0, 0.5], ["Se", "6c", 0, 0, 0.2353]], "relaxed_in": "r²SCAN+rVV10", "starting_structure": "a calculated one from the Materials Project"}, "values": {"host_band_gap_eV": 1.7, "stable_charges": null, "transition_levels": [{"charges": "+3/+1", "above_valence_band_eV": 0.55, "below_conduction_band_eV": 1.15}, {"charges": "+1/0", "above_valence_band_eV": 1.15, "below_conduction_band_eV": 0.55}, {"charges": "0/-1", "above_valence_band_eV": null, "below_conduction_band_eV": null}]}, "ground_state": {"method": "r²SCAN+rVV10", "program": "our DFT code", "energy_above_hull_meV_per_atom": 0, "magnetic_order_without_4f_moments": "none"}, "notes_on_the_results": {"notes": ["VASP then ran HSE06 on five of the defect's structures and on the perfect cell, with the atoms held. Those are the states that were stable in r²SCAN or might become so, and the hybrid hasn't tested any other charge. The valence-band top is the perfect cell's highest level, moved by HSE06's own step from its k-point to the true top, and the gap of 1.7 eV is HSE06's by our DFT code. These values leave out spin–orbit coupling, which narrows the ground state's gap by 0.09 eV. The 4f electrons of Dy are held in the core, so any band edge, level or trapping that they would bring is left out. The step from the perfect cell's highest filled level to the valence-band top is 0.71 eV, by two HSE06 runs in our DFT code on r²SCAN+rVV10's structures: the perfect supercell at its one k-point, and the crystal's own cell on a k-mesh. Having only one k-point shifts that level, usually downwards through the exact exchange, and counting the step from it cancels that error.", "A carrier is widely spread in the hybrid. In so small a cell its exchange with itself and the size correction then make its level too deep, so that isn't settled.", "As the Fermi level rises through the gap, the defect's charge seems to go from +3 to +1, then 0, then −1. (+3/+1) lies 0.55 eV above the valence-band top and 1.15 eV below the conduction-band bottom. It takes more than one electron at once, but there the charge +2 lies 0.01 eV higher, so near that a negative U isn't shown. (+1/0) lies 1.15 eV above the valence-band top and 0.55 eV below the conduction-band bottom. (0/−1) isn't settled, and came out 1.37 eV above the valence-band top and 0.33 eV below the conduction-band bottom.", "At a charge of +3, it has 4 Se at 2.75 to 2.81 Å and 3 Tl at 3.12 Å. At a charge of +1, it has 4 Se at 2.74 to 2.97 Å and 3 Tl at 3.15 to 3.20 Å, and 2 Tl atoms have moved 0.9 Å away from it. At a charge of 0, with one unpaired electron and 50% of the atoms' spin on one Dy and one Tl, it has 4 Se at 2.76 to 3.01 Å and 3 Tl at 3.20 Å, and 2 Tl atoms have moved 0.9 Å away from it. At a charge of −1, it has 4 Se at 2.76 to 3.01 Å and 3 Tl at 3.22 Å, and 2 Tl atoms have moved 0.9 to 1.0 Å away from it.", "At a charge of 0 and −1 a carrier has a wide orbital, which in so small a cell gains up to 0.10 eV too much by exchange with itself, so it may be bound that much less."]}, "run_times": {"this_property": ["Our DFT code, r²SCAN single point, 2 runs (4 atoms): 5 s (100 k-points) and 6 s (392 k-points) on 4 vCPUs (AMD EPYC).", "Our DFT code, r²SCAN single point with band energies, 4 runs (4 atoms): from 5 s (100 k-points, bands at 26 k-points) to 7 s (196 k-points, bands at 4 k-points) on 4 vCPUs, summing to 23 s.", "Our DFT code, HSE06 single point with band energies (4 atoms, 196 k-points, bands at 3 k-points): 51 s on 16 vCPUs (Intel Xeon).", "Our DFT code, r²SCAN DFPT Γ-point phonons, permittivity and Born charges with their ground state (4 atoms, 196 k-points, 256-point k-mesh for the field's response in a reduced basis, 2,376-point k-mesh for the sum of the electric susceptibility): 2.6 min on 16 vCPUs (Intel Xeon).", "pydefect, finite-size charge corrections, 21 runs: 2 to 3 s each on 4 vCPUs, summing to 48 s.", "Our DFT code, HSE06 single point of the perfect supercell for the step to the valence-band top (48 atoms, 1 k-point): 27 s on 16 vCPUs (Intel Xeon).", "Our DFT code, HSE06 single point with band edges for the step to the valence-band top (4 atoms, 196 k-points): 14 s on 16 vCPUs (Intel Xeon).", "Its runs, timed or not, include those on the perfect crystal, and the semilocal search for the defect's structures."]}}